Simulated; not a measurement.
{"formula": "Ti6NiSn2", "space_group": "P-62m", "property": "Mössbauer parameters", "of": {"nucleus": "119Sn"}, "method": {"name": "r²SCAN", "program": "dft", "known_error": "In our tests its isomer shifts missed 27 measured ones by 0.12 mm/s on average, and its splittings were typically a quarter off, and too large for tin(II)."}, "notes": ["The parameters are for atoms at rest. Velocities are for the γ ray of 23.87 keV. The splitting has the sign of eQVzz, for the excited level's tabulated quadrupole moment Q of −132 mb (Stone, IAEA, INDC(NDS)-0833, 2021).", "The hyperfine field rests on the calculated magnetic order, leaves out its orbital and dipolar parts, and isn't given as a value. At Sb in Pd₂MnSb it was 15% too large (Phys. Rev. C 13, OSTI 7362589).", "The isomer shift is against CaSnO₃ or SnO₂, from the density at the nucleus by a straight line that is fitted to the measured shifts of 27 sites. How well it ranks similar crystals hasn't been tested.", "Spin–orbit coupling is left out, which can move the gradients at and beside Sn. In our tests it moved some heavy elements' by next to nothing, and Bi's in Bi₂Se₃ by over half.", "The gradients are those of the magnetic state, whose order, uneven filling of the orbitals or slight distortion can give a site a gradient or an asymmetry that the structure's symmetry forbids.", "The remaining notes are on the crystal's structure and ground state.", "r²SCAN can give a metal moments that are too large, or that the real one lacks, and can choose the wrong order."], "values": {"sites": {"Sn": {"isomer_shift_mm_per_s": 1.73, "quadrupole_splitting_mm_per_s": -1.46, "Vzz_1e21_V_per_m2": 17.6, "asymmetry": 0.03, "Vzz_axis": "along c", "contact_hyperfine_field_T": null}}}, "structure": {"cell": {"a": 7.454, "c": 3.293}, "sites": [["Ti", "3f", 0.3829, 0, 0], ["Ti", "3g", 0.7587, 0, 0.5], ["Ni", "1a", 0, 0, 0], ["Sn", "2d", "1/3", "2/3", 0.5]], "relaxed_in": "r²SCAN", "starting_structure": "a calculated one from the Alexandria database"}, "ground_state": {"method": "r²SCAN", "program": "dft", "energy_above_hull_meV_per_atom": 30, "magnetic_order": "antiferromagnetic"}, "notes_on_the_results": {"notes": ["At Sn the calculation gives a contact hyperfine field of zero.", "By Löwdin's projections, Sn's valence shell holds 1.41 s and 3.33 p electrons, of which the p orbital along the axis of Vzz holds 0.95 electrons, and the two across it 1.19 each on average. These counts move charge from anions to cations, so they compare only between sites with like neighbours, and to about 0.03 electron. In our tests such counts followed large changes of a gradient, but not always those of about 10%. In a few test crystals an s electron was worth about +3.6 mm/s of shift, and a p electron −0.4."]}, "run_times": {"this_property": ["r²SCAN single point with electric field gradients, 2 runs (18 atoms, spin-polarised): 93 s (300 k-points) and 3.8 min (600 k-points) on 16 vCPUs (AMD EPYC).", "r²SCAN single point (18 atoms, 512 k-points, spin-polarised): 2.8 min on 16 vCPUs (AMD EPYC).", "Together these used 2.2 vCPU-hours."]}}